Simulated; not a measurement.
{"formula": "Au3Al", "space_group": "C2/m", "property": "Bader charges", "method": {"name": "r²SCAN, with Bader's analysis of the density", "program": "our DFT code", "known_error": "In our tests on over 100 crystals, our DFT code's and VASP's mean charges of an element differed by 0.01 e in the median, and by about 0.3 e at most, in perchlorates, where our DFT code's match a calculation with all the electrons."}, "notes": ["Sites are numbered by element in the order of the structure's list, and are given only where an element's atoms differ by 0.05 e or more.", "A Bader charge is not an oxidation state: in a salt it's usually smaller, and in an alloy it also counts how the atoms share the space.", "Our own script averages the atoms' charges, and gives any maximum of the density on a bond between two like atoms of a non-metal or metalloid to those atoms.", "Electrons between the atoms, as in an electride, count as an atom's unless the density has a maximum there.", "The values leave out spin–orbit coupling."], "caution": "The crystal's structure or ground state is in some doubt; see the notes after the results.", "values": {"mean_charges_e": {"Au": -0.65, "Al": 1.96}, "charges_of_unlike_sites_e": {"Au1": -0.72, "Au2": -0.62}, "mean_basin_volumes_Å3": {"Au": 20.4, "Al": 6.5}}, "structure": {"cell": {"a": 9.835, "b": 3.333, "c": 4.444, "beta": 111.61}, "sites": [["Au", "2a", 0, 0, 0], ["Au", "4i", 0.2181, 0, 0.7222], ["Al", "2d", 0, 0.5, 0.5]], "relaxed_in": "r²SCAN", "starting_structure": "a calculated one from the Alexandria database"}, "ground_state": {"method": "r²SCAN", "program": "our DFT code", "energy_above_hull_meV_per_atom": 38, "magnetic_order": "none"}, "notes_on_the_results": {"notes": ["The remaining notes are on the crystal's structure and ground state.", "Another structure of this formula, one built by analogy with a form of Ag₃Al, in space group R3, lies 9 meV per atom below the crystal."]}, "run_times": {"this_property": ["Our DFT code, r²SCAN single point with Bader charges (4 atoms, 3,456 k-points): 10 s on 16 vCPUs (AMD EPYC)."]}}